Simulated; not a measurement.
{"formula": "TlUCl6", "space_group": "C2/m", "property": "refractive index and optical absorption", "method": {"name": "r²SCAN+rVV10 by independent particles, moved to HSE06's gap, without excitons, local fields, phonons or spin–orbit coupling", "program": "dft", "known_error": "We have no test on magnets, and in our tests on 54 other crystals with direct gaps over 1.2 eV, it missed the refractive index measured below the gap by 3% on average."}, "notes": ["Spin–orbit coupling, which is left out, splits a partly filled f shell, and may change the gap and this spectrum markedly.", "The onsets share the error of HSE06's gap. We have no test on such magnets, and in our tests on four magnetic dioxides of actinides HSE06 missed the measured gap by 0.3 eV on average.", "The remaining notes are on the crystal's structure and ground state.", "A partly filled 5f shell has several states in r²SCAN, and a calculation can end in one that is up to 0.1 eV per atom above the lowest, with another gap and another ranking of the magnetic orders. In our tests against measurement, r²SCAN bound uranium's fluorides and chlorides too strongly, by 0.06 to 0.24 eV per atom, and most at its highest valences.", "The ground state's moments on uranium are the spins alone, without the orbital moments that spin–orbit coupling brings. The real moments on uranium, and their order, may be quite different, or they may vanish.", "r²SCAN puts the filled 5f levels of uranium too high and the empty ones too low, so the real gap may be much wider than r²SCAN's, as it was by 1.5 to 2 eV in our tests of three dioxides.", "With spin–orbit coupling a gap in r²SCAN+rVV10 is usually too narrow, so it needn't be nearer the real one than the gap without.", "r²SCAN+rVV10 can choose the wrong magnetic order, or give one to a crystal that really has none."], "caution": "The crystal's structure or ground state is in some doubt; see the notes after the results.", "values": {"refractive_index_at_long_wavelengths": 1.89, "electronic_permittivity": 3.58, "refractive_index_at_589_nm": 1.94, "refractive_index_at_589_nm_by_polarisation": {"along b": 1.93, "at 10° from c": 1.94, "nearly perpendicular to the bc plane": 1.95}, "birefringence_at_long_wavelengths": 0.024, "birefringence_at_589_nm": 0.026, "abbe_number": 25, "onset_of_direct_absorption_at_1_per_μm_eV": 4.38, "onset_above_band_gap_eV": 0.95, "onset_of_direct_absorption_at_10_per_μm_eV": 4.66, "direct_absorption_at_589_nm_per_μm": 0, "efficiency_of_an_ideal_solar_cell_0.5_μm_thick_by_direct_absorption_percent": 0.0}, "structure": {"cell": {"a": 8.018, "b": 9.77, "c": 6.244, "beta": 103.91}, "sites": [["Tl", "2a", 0, 0, 0], ["U", "2d", 0, 0.5, 0.5], ["Cl", "4i", 0.2124, 0, 0.5973], ["Cl", "8j", 0.1117, 0.3194, 0.7872]], "relaxed_in": "r²SCAN+rVV10", "starting_structure": "a calculated one from the Alexandria database"}, "ground_state": {"method": "r²SCAN+rVV10", "program": "dft", "energy_above_hull_meV_per_atom": 0, "magnetic_order": "antiferromagnetic"}, "notes_on_the_results": {"notes": ["Every transition is moved up by 1.77 eV, which makes the least direct gap 3.47 eV, as in HSE06. The band gap in HSE06 is 3.44 eV, and without phonons nothing is absorbed between the two.", "The transition across r²SCAN+rVV10's least direct gap is forbidden or nearly so: its Kane energy 2|p|²/m is under 0.01 eV. The first transition at that point whose mean Kane energy is 1 eV or more lies 2.98 eV higher.", "Direct absorption that is under 1 per μm, but can still matter in a thick piece, begins at the least direct gap of 3.47 eV.", "The polarisations' onsets lie close together: their spread, from where one reaches 1 per μm to where all do, is 0.05 eV.", "Up to 10 eV, the mean ε₂, smoothed by 0.1 eV, has peaks of 3.9 at 5.0 eV and 5.7 at 8.3 eV.", "The shift exceeds the gap that it corrects, so the strength of the absorption near the edge is uncertain. Where that absorption is strong, the index is uncertain too, even at long wavelengths. In a magnet one shift for all transitions is crude, and those within an ion's own shell, which colour many such crystals, are missing. With Tl and uranium, spin–orbit coupling could lower the edge by anything from almost nothing to about 1.2 eV, and no value from this spectrum is corrected for that. If p, d or f levels of Tl and uranium form a band edge, spin–orbit coupling mixes them, which can brighten a weak or forbidden transition, though not one that parity forbids. r²SCAN+rVV10 misplaces the f levels of uranium, so the transitions from or to them are unreliable.", "The remaining notes are on the crystal's structure and ground state.", "The crystal's relaxation moved far from the starting structure.", "The crystal's strongest bonds, judged by their lengths, formed layers before its relaxation, and now form a three-dimensional network."]}, "run_times": {"this_property": ["HSE06 single point with band energies, 2 runs (16 atoms, 18 k-points, bands at 4 k-points, spin-polarised): 3.6 to 5.6 min each on 16 vCPUs.", "PBEsol+U single point, 2 runs (16 atoms, 9 k-points, spin-polarised): 15 to 17 s each on 4 vCPUs (Intel Xeon).", "PBEsol+U search for the lowest filling of the orbitals (16 atoms, 9 k-points, spin-polarised, light settings): 72 s on 4 vCPUs (Intel Xeon).", "r²SCAN+rVV10 single point with independent-particle optics, 2 runs (16 atoms, 100 k-points, spin-polarised): 63 s (1 k-point for the optics, 55 empty bands) and 14 min (108 empty bands, k·p interpolation between the k-points) on 16 vCPUs (Intel Xeon).", "Together these used 6.7 vCPU-hours."]}}